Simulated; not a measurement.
{"title": "On β-ZrF₄(100), Sn(acac)₂ hands one acac to one Zr atom, and leaves with one of the surface's halogen atoms", "sort": "barrier of a ligand exchange", "process": "A model of a step in thermal atomic layer etching. Materials and reagents are varied systematically, so this pair needn't be a known or workable etch.", "equation": "F* + Sn(acac)₂ → acac* + SnF(acac)", "notation": "A star marks what is bound to the surface. Each gas is the one written molecule, though some would condense or form dimers, as those of Al and Ga do strongly. acac is acetylacetonate.", "surface": "β-ZrF₄(100). The reacting atom is one of the top Zr atoms, chosen for its low coordination. It starts with 6 F as neighbours, of which 1 F is terminal. Only paths that hand the ligand to that atom were searched.", "series": [{"series": "On fluorides and fluorinated surfaces, Sn(acac)₂ hands one acac to a metal atom, and leaves with one of the surface's halogen atoms", "what_changes": "the surface", "here": "β-ZrF₄(100)"}, {"series": "On surfaces of ZrF₄, Sn(acac)₂ hands one acac to a metal atom, and leaves with one of the surface's halogen atoms", "what_changes": "the face or the site", "here": "β-ZrF₄(100)"}, {"series": "On β-ZrF₄(100), a reagent hands one acac to one Zr atom, and leaves with one of the surface's halogen atoms", "what_changes": "the reagent", "here": "Sn(acac)₂"}], "method": {"slab": "The slab was cut from the crystal, at r²SCAN+rVV10's lattice, as a stoichiometric and nonpolar one whose ending the learned potential PET-MAD chose. Both its sides were relaxed in r²SCAN+rVV10 before its lowest atoms were held. For this record DFT relaxed all but the 54 held atoms of the slab's 160 (Zr₃₂F₁₂₈), in a periodic cell of 12.59 by 12.59 Å at 75° (1.54 nm²) that is 32.5 Å high.", "dft": "Plane-wave PAW DFT, with a cutoff of 570 eV (around which the plane waves fade out), the Γ point alone, Gaussian smearing of 0.02 eV and a dipole correction. Each gas is one molecule in a box, at the same cutoff. Structures were converged on r²SCAN+rVV10's own forces, to 0.03 eV/Å unless a doubt says otherwise, by our optimiser, in which a learned potential only chooses the next point. Each energy is then a single point with a search for lower electronic states, magnetic ones included. The values in HSE06-D3(BJ), rev-vdW-DF2, RPBE and ωB97M-V are such single points on r²SCAN+rVV10's structures, and not those methods' own minima or saddles. RPBE has no dispersion term, so can put a state that dispersion binds, as it does a large adsorbed molecule, far too high.", "search": "Paths were searched with the potential PET-MAD (PET-MAD-S 1.6, learned from r²SCAN without spin), with D3(BJ) added. From 60 choices of reacting atoms it relaxed 224 poses with the bonds half made, tried to climb from 44 of them to saddles, and drove the bonds from 20 other starts, and found 25 paths, repeats included. The choices were of these sorts: Sn goes to a terminal F of the same Zr atom; Sn goes to a terminal F that isn't bonded to that Zr atom; Sn goes to a bridging F of the same Zr atom; Sn goes to a bridging F that isn't bonded to that Zr atom. 2 of the lowest paths were then tried in DFT. The record gives one that runs downhill from the gas if there is one, and otherwise the lowest, preferring those without side reactions. Each saddle has a negative curvature in DFT, and was followed down on both sides. A lower path, or another reaction altogether, may exist. Any barrier between the gas and the path's start wasn't searched for in DFT. Where a path's products lie above its saddle, it was ranked mostly by their energy in the potential. The potential also searched for deeper bound states, from about 30 starts in which the ligand had already passed. In r²SCAN+rVV10, none had a rise to the products over 0.1 eV above the path's largest. DFT relaxed the adsorbed complex from a given start, which came from the matching slab of Hf.", "zero_point_terms": "They are harmonic, from the vibrations of 14 atoms at and around the reacting bonds, with all the others held. None is given for a value whose free molecule isn't wholly among those atoms.", "warnings": "The optimiser's points go through the program's interface for dynamics, which can warn of a trajectory's energy whenever the search jumps to an unrelated structure. A real change of electronic state at a given structure shows against its single point, and is then listed as a doubt."}, "known_errors": ["This sort missed our check against the temperatures at which chlorosilanes begin to exchange Cl for F on fluoride powders, which tests only an order. Over 14 cases, the path's highest point over the free reagent in r²SCAN+rVV10 put 16 of 22 like pairs (73%) in the measured order, where the mark was 75% and chance gives 50%. No other reagent or sort of surface was tested. Si(CH₃)₄, which doesn't react, lay above SiCl₄ on 5 of the 5 fluorides that have both values, where the mark was 5 of 6. No single step's measured barrier was found.", "A search with twice the effort and another seed led DFT to a highest saddle or a product over 0.1 eV lower in 8 of 28 repeated cases (by up to 1.19 eV), and to another sort of outcome in 3. On bare oxides alone, it found a lower one in 4 of 7. A finer k-mesh changed 14 cases' energies by 0.003 eV on average (0.4% of their mean size), and by at most 0.01.", "Molecules and crystals passed our check of the changes between like cases, against measured or tabulated enthalpies, which include the vibrations that these energies lack. r²SCAN+rVV10's mean errors, with their shares of the enthalpies' mean size, were 0.17 eV (5%) for 19 sublimations of halides, 0.10 eV (9%) for 13 gaseous dimers and adducts, 0.31 eV (33%) for 9 gas reactions that each exchange two to four F for Cl (half of it from InF₃ alone) and 0.33 eV (35%) for 4 reactions that form gaseous acetylacetonates. In the first two groups its values mostly lie above the enthalpies. On r²SCAN+rVV10's structures the four shares were 4, 8, 50 and 52% in HSE06-D3(BJ); 11, 10, 39 and 46% in rev-vdW-DF2; 43, 42, 41 and 53% in RPBE; 4, 5, 35 and 24% in ωB97M-V.", "Energies are electronic ones, extrapolated to no smearing, with no zero-point, thermal or entropy terms and no spin–orbit coupling. They hold for this slab and coverage, and the slab's size wasn't varied for this case."], "doubts": ["Some of these results are doubtful; see the notes after them."], "reacting_bonds": {"site_and_mechanism": "Sn goes to a terminal F of the same Zr atom", "bonds_to_form": ["O176–Zr25", "Sn161–F143"], "bonds_to_break": ["Sn161–O176", "Sn161–O182"], "bonds_free_to_break_or_stay": ["F143–Zr25"]}, "outcome": "One saddle was found on the path. The step's largest rise is from the path's end to the products apart.", "values": [{"quantity": "barrier", "definition": "The energy of the saddle less that of the adsorbed complex. The path itself starts 0.10 eV above the latter, and no barrier between those two was calculated. Each method takes its own largest such value, among the sound states that it calculated, so in RPBE it's from the path's start to the saddle.", "eV": {"r²SCAN+rVV10": 0.12, "HSE06-D3(BJ)": 0.08, "rev-vdW-DF2": 0.06, "RPBE": 0.04, "ωB97M-V": 0.12}, "agreement": "The slab's 4 methods with dispersion span 0.06 eV, or 50% of r²SCAN+rVV10's value.", "zero_point_term_to_add_eV": {"r²SCAN+rVV10": 0.0}}, {"quantity": "saddle's energy from the gas", "definition": "The energy of the saddle less that of the reactants apart. It's negative where the saddle lies below the gas's level.", "eV": {"r²SCAN+rVV10": -1.75, "HSE06-D3(BJ)": -1.71, "rev-vdW-DF2": -1.47, "RPBE": 0.05, "ωB97M-V": -1.82}, "agreement": "The slab's 4 methods with dispersion agree on the sign, and span 0.35 eV, or 20% of r²SCAN+rVV10's value. RPBE, without dispersion, has the opposite sign to r²SCAN+rVV10."}, {"quantity": "reverse barrier", "definition": "The energy of the saddle less that of the path's end.", "eV": {"r²SCAN+rVV10": 1.13, "HSE06-D3(BJ)": 1.07, "rev-vdW-DF2": 0.94, "RPBE": 0.38, "ωB97M-V": 1.13}, "agreement": "The slab's 4 methods with dispersion span 0.19 eV, or 17% of r²SCAN+rVV10's value.", "zero_point_term_to_add_eV": {"r²SCAN+rVV10": -0.02}}, {"quantity": "largest rise", "definition": "Each method's own largest rise from one state to a later one, between the reactants and the products, among the states that it calculated. In r²SCAN+rVV10 it's from the path's end to the products apart.", "eV": {"r²SCAN+rVV10": 1.66, "HSE06-D3(BJ)": 1.57, "rev-vdW-DF2": 1.36, "RPBE": 0.19, "ωB97M-V": 1.71}, "agreement": "The slab's 4 methods with dispersion span 0.35 eV, or 21% of r²SCAN+rVV10's value."}, {"quantity": "adsorption energy", "definition": "The energy of the adsorbed complex less that of the reactants apart. It's negative where the gas binds, before it reacts. Only places near the reacting sites were searched.", "eV": {"r²SCAN+rVV10": -1.87, "HSE06-D3(BJ)": -1.8, "rev-vdW-DF2": -1.53, "RPBE": 0.19, "ωB97M-V": -1.94}, "agreement": "The slab's 4 methods with dispersion agree on the sign, and span 0.41 eV, or 22% of r²SCAN+rVV10's value. RPBE, without dispersion, has the opposite sign to r²SCAN+rVV10."}, {"quantity": "reaction energy", "definition": "The energy of the products apart less that of the reactants apart. It's negative where the step releases energy. The surface after was relaxed from this path's end, and may not be in its lowest form.", "eV": {"r²SCAN+rVV10": -1.22, "HSE06-D3(BJ)": -1.22, "rev-vdW-DF2": -1.04, "RPBE": -0.48, "ωB97M-V": -1.24}, "agreement": "The slab's 4 methods with dispersion agree on the sign, and span 0.20 eV, or 16% of r²SCAN+rVV10's value. RPBE, without dispersion, has the same sign as r²SCAN+rVV10."}, {"quantity": "reaction energy before anything leaves", "definition": "The energy of the path's end less that of the reactants apart.", "eV": {"r²SCAN+rVV10": -2.88, "HSE06-D3(BJ)": -2.79, "rev-vdW-DF2": -2.4, "RPBE": -0.33, "ωB97M-V": -2.95}, "agreement": "The slab's 4 methods with dispersion agree on the sign, and span 0.55 eV, or 19% of r²SCAN+rVV10's value. RPBE, without dispersion, has the same sign as r²SCAN+rVV10."}, {"quantity": "desorption energy of what leaves", "definition": "The energy of the products apart less that of the path's end. It includes the surface's relaxation afterwards, and no barrier to it was searched for.", "eV": {"r²SCAN+rVV10": 1.66, "HSE06-D3(BJ)": 1.57, "rev-vdW-DF2": 1.36, "RPBE": -0.15, "ωB97M-V": 1.71}, "agreement": "The slab's 4 methods with dispersion agree on the sign, and span 0.35 eV, or 21% of r²SCAN+rVV10's value. RPBE, without dispersion, has the opposite sign to r²SCAN+rVV10."}, {"quantity": "reaction energy once the surface has settled", "definition": "The same equation's energy, with the surface after in the lowest form that a separate search found for the ligand on that atom. It was relaxed by DFT, at a cutoff of 570 eV throughout, and no path to it was calculated. This record's doubts don't cover that form.", "eV": {"r²SCAN+rVV10": -1.32, "rev-vdW-DF2": -1.13, "RPBE": -0.54, "HSE06-D3(BJ)": -1.32, "ωB97M-V": -1.33}, "agreement": "The slab's 4 methods with dispersion agree on the sign, and span 0.20 eV, or 15% of r²SCAN+rVV10's value. RPBE, without dispersion, has the same sign as r²SCAN+rVV10."}], "notes": ["No rate is given, since the barrier or the vibrations that were calculated don't support one."], "states": {"about": "All of these are r²SCAN+rVV10's, unless a key names another method. An atom's number is its place in the cell, and a bonded neighbour is any atom within about 1.3 times the sum of the covalent radii, which at a saddle can be a mere contact. Energies count from the surface before the step, with any arriving gas far away. An imaginary wavenumber is from DFT's curvature along a direction that the optimiser's model gave, so its size is a lower limit. Stiff vibrations are the harmonic ones above 1300 cm⁻¹, of the atoms around the reacting bonds alone. A slab's gap and edges are those of the whole thin slab at its k-points, surface states and underside included, so they aren't the material's own. Where a molecule has no bound empty level, its LUMO is a state of its box. The dipole is the whole cell's, and is positive where its positive end is on top.", "in_order": [{"state": "the surface before the step", "is": "a minimum", "lengths_Å": {"F143–Zr25": 1.87}, "bonded_neighbours_Å": {"Zr25": "F143 1.87, F133 2.02, F110 2.03, F119 2.04, F124 2.05, F116 2.12", "F143": "Zr25 1.87"}, "bader_charges_e": {"Zr25": 2.88, "F143": -0.65}, "gap_eV": {"r²SCAN+rVV10": 5.56, "HSE06-D3(BJ)": 7.06}, "band_edges_from_the_vacuum_eV": {"r²SCAN+rVV10": {"highest_filled": -10.82, "lowest_empty": -5.26}, "HSE06-D3(BJ)": {"highest_filled": -11.98, "lowest_empty": -4.92}}, "dipole_e_Å": 0.01}, {"state": "the arriving gas", "is": "a molecule of SnC₁₀H₁₄O₄", "lengths_Å": {"Sn161–O176": 2.26, "Sn161–O182": 2.15}, "stiff_vibrations_per_cm": [1401, 1563], "bonded_neighbours_Å": {"Sn161": "O168 2.15, O182 2.15, O162 2.26, O176 2.26", "O176": "C177 1.26, Sn161 2.26", "O182": "C180 1.28, Sn161 2.15"}, "bader_charges_e": {"Sn161": 1.45, "O176": -1.24, "O182": -1.25}, "homo_lumo_gap_eV": {"r²SCAN+rVV10": 3.75, "HSE06-D3(BJ)": 4.62}}, {"state": "the adsorbed complex", "is": "a minimum off the path, the lowest that was found with the gas whole, which may lie at another site", "energy_eV": -1.87, "lengths_Å": {"Sn161–O176": 2.2, "Sn161–O182": 2.14, "O168–Zr25": 2.14, "Sn161–F143": 2.66}, "stiff_vibrations_per_cm": [1377, 1542], "bonded_neighbours_Å": {"Zr25": "F143 1.93, F110 2.08, F119 2.09, F133 2.09, F116 2.14, F124 2.14, O168 2.14", "F143": "Zr25 1.93", "Sn161": "O182 2.14, O176 2.20, O162 2.29, O168 2.48", "O168": "C166 1.33, Zr25 2.14, Sn161 2.48", "O176": "C177 1.27, Sn161 2.20", "O182": "C180 1.29, Sn161 2.14"}, "bader_charges_e": {"Zr25": 2.88, "F143": -0.7, "Sn161": 1.5, "O168": -1.26, "O176": -1.24, "O182": -1.26, "sum over the atoms from the gas": 0.21}, "gap_eV": {"r²SCAN+rVV10": 2.12, "HSE06-D3(BJ)": 2.96}, "dipole_e_Å": 1.22, "other_bonds_since_the_reactants": "Zr25–O168 formed"}, {"state": "the path's start", "is": "a minimum", "energy_eV": -1.77, "lengths_Å": {"O176–Zr25": 2.11, "Sn161–F143": 2.65, "Sn161–O176": 2.45, "Sn161–O182": 2.35, "F143–Zr25": 1.94}, "bonded_neighbours_Å": {"Zr25": "F143 1.94, F110 2.07, F119 2.07, F133 2.10, F124 2.12, F116 2.17, O176 2.11", "F143": "Zr25 1.94", "Sn161": "O162 2.14, O168 2.21, O182 2.35, O176 2.45", "O176": "C177 1.34, Zr25 2.11, Sn161 2.45", "O182": "C180 1.25, Sn161 2.35"}, "bader_charges_e": {"Zr25": 2.87, "F143": -0.71, "Sn161": 1.52, "O176": -1.26, "O182": -1.22, "sum over the atoms from the gas": 0.22}, "gap_eV": {"r²SCAN+rVV10": 2.07, "HSE06-D3(BJ)": 2.92}, "dipole_e_Å": 1.26}, {"state": "the saddle", "is": "a saddle", "energy_eV": -1.75, "lengths_Å": {"O176–Zr25": 2.06, "Sn161–F143": 2.52, "Sn161–O176": 2.78, "Sn161–O182": 2.31, "F143–Zr25": 1.96}, "angles_deg": {"Sn161–O176–Zr25": 104, "F143–Zr25–O176": 77, "O176–Sn161–F143": 56, "O182–Sn161–F143": 94, "Zr25–F143–Sn161": 117}, "imaginary_wavenumber_per_cm": 38, "stiff_vibrations_per_cm": [1335, 1559], "bonded_neighbours_Å": {"Zr25": "F143 1.96, F110 2.07, F119 2.08, F133 2.10, F124 2.13, F116 2.16, O176 2.06", "F143": "Zr25 1.96, Sn161 2.52", "Sn161": "O162 2.15, O168 2.19, O182 2.31, F143 2.52", "O176": "C177 1.32, Zr25 2.06", "O182": "C180 1.25, Sn161 2.31"}, "bader_charges_e": {"Zr25": 2.87, "F143": -0.72, "Sn161": 1.52, "O176": -1.25, "O182": -1.23}, "gap_eV": {"r²SCAN+rVV10": 2.16, "HSE06-D3(BJ)": 3.01}, "dipole_e_Å": 1.33}, {"state": "the path's end", "is": "a minimum", "energy_eV": -2.88, "lengths_Å": {"O176–Zr25": 2.1, "Sn161–F143": 2.15, "Sn161–O176": 4.72, "Sn161–O182": 2.73, "F143–Zr25": 2.11}, "stiff_vibrations_per_cm": [1341, 1519], "bonded_neighbours_Å": {"Zr25": "F119 2.10, F110 2.11, F143 2.11, F133 2.14, F116 2.15, F124 2.20, O176 2.10, O182 2.12", "F143": "Zr25 2.11, Sn161 2.15", "Sn161": "O168 2.13, O162 2.14, F143 2.15", "O176": "C177 1.28, Zr25 2.10", "O182": "C180 1.29, Zr25 2.12"}, "bader_charges_e": {"Zr25": 2.88, "F143": -0.75, "Sn161": 1.52, "O176": -1.23, "O182": -1.25}, "gap_eV": {"r²SCAN+rVV10": 2.69, "HSE06-D3(BJ)": 3.52}, "dipole_e_Å": 1.58, "other_bonds_since_the_reactants": "Zr25–O182 formed"}, {"state": "the surface after the step", "is": "a minimum", "lengths_Å": {"O176–Zr25": 2.12}, "stiff_vibrations_per_cm": [1328, 1521], "bonded_neighbours_Å": {"Zr25": "O182 2.01, O176 2.12, F116 2.06, F110 2.08, F133 2.09, F119 2.09, F124 2.12", "O176": "C177 1.28, Zr25 2.12", "O182": "C180 1.30, Zr25 2.01"}, "bader_charges_e": {"Zr25": 2.86, "O176": -1.23, "O182": -1.23}, "gap_eV": {"r²SCAN+rVV10": 3.01, "HSE06-D3(BJ)": 3.87}, "band_edges_from_the_vacuum_eV": {"r²SCAN+rVV10": {"highest_filled": -7.05, "lowest_empty": -4.04}, "HSE06-D3(BJ)": {"highest_filled": -7.55, "lowest_empty": -3.68}}, "dipole_e_Å": 1.06, "other_bonds_since_the_reactants": "Zr25–O182 formed"}, {"state": "the leaving gas", "is": "a molecule of SnC₅H₇O₂F", "lengths_Å": {"Sn161–F143": 1.96}, "bonded_neighbours_Å": {"F143": "Sn161 1.96", "Sn161": "F143 1.96, O162 2.13, O168 2.13"}, "bader_charges_e": {"F143": -0.76, "Sn161": 1.44}, "homo_lumo_gap_eV": {"r²SCAN+rVV10": 3.84, "HSE06-D3(BJ)": 4.66}}]}, "structures": {"about": "Positions in Å of the reacting groups and the atoms that hold them, with the vacuum along +z. The minima and saddles are r²SCAN+rVV10's. The slab is periodic in its plane, so two bonded atoms may be printed a cell apart.", "the path's start": "Zr25 15.12 11.76 17.98; F110 17.06 11.07 18.17; F116 16.04 12.90 16.38; F119 13.25 11.89 17.11; F124 15.29 10.45 16.31; F133 14.59 13.77 18.29; F143 14.33 10.14 18.70; Sn161 13.76 10.50 21.26; O162 14.75 11.25 23.01; C163 15.97 11.14 23.39; C164 16.35 12.06 24.51; C165 16.91 10.26 22.86; C166 16.64 9.29 21.87; C167 17.65 8.22 21.63; O168 15.57 9.25 21.19; H169 17.39 11.93 24.82; H170 15.69 11.89 25.36; H171 16.19 13.09 24.18; H172 17.89 10.24 23.32; H173 17.30 7.53 20.86; H174 17.85 7.68 22.56; H175 18.60 8.66 21.31; O176 15.28 12.01 20.07; C177 15.78 13.10 20.66; C178 17.20 13.41 20.31; C179 15.03 13.91 21.45; C180 13.61 13.77 21.64; C181 12.84 14.96 22.11; O182 12.98 12.72 21.39; H183 17.83 12.53 20.48; H184 17.58 14.26 20.87; H185 17.28 13.65 19.24; H186 15.50 14.81 21.82; H187 13.47 15.71 22.59; H188 12.03 14.64 22.76; H189 12.38 15.42 21.23", "the saddle": "Zr25 15.13 11.77 17.99; F110 17.08 11.08 18.11; F116 16.02 12.89 16.37; F119 13.24 11.89 17.14; F124 15.27 10.41 16.35; F133 14.59 13.78 18.29; F143 14.28 10.18 18.76; Sn161 13.60 10.30 21.18; O162 14.60 11.09 22.91; C163 15.83 11.00 23.28; C164 16.21 11.92 24.39; C165 16.77 10.11 22.76; C166 16.50 9.15 21.77; C167 17.52 8.07 21.52; O168 15.43 9.10 21.09; H169 17.25 11.80 24.71; H170 15.55 11.76 25.24; H171 16.06 12.95 24.06; H172 17.75 10.10 23.21; H173 17.17 7.39 20.76; H174 17.71 7.53 22.45; H175 18.47 8.52 21.22; O176 15.44 12.03 20.01; C177 15.82 13.11 20.67; C178 17.24 13.50 20.46; C179 14.95 13.83 21.43; C180 13.55 13.57 21.50; C181 12.66 14.65 22.04; O182 13.00 12.52 21.09; H183 17.90 12.65 20.63; H184 17.54 14.34 21.09; H185 17.39 13.80 19.42; H186 15.32 14.73 21.89; H187 13.19 15.35 22.68; H188 11.81 14.21 22.56; H189 12.25 15.20 21.19", "the path's end": "Zr25 15.18 11.84 18.05; F110 17.07 10.91 18.19; F116 16.03 12.91 16.38; F119 13.26 11.61 17.24; F124 15.31 10.46 16.35; F133 14.27 13.78 17.98; F143 14.79 9.92 18.83; Sn161 13.80 9.45 20.68; O162 15.19 10.54 21.87; C163 16.44 10.29 22.09; C164 17.18 11.37 22.81; C165 17.08 9.11 21.76; C166 16.46 7.97 21.24; C167 17.24 6.70 21.18; O168 15.24 7.90 20.87; H169 18.25 11.17 22.85; H170 16.79 11.46 23.83; H171 17.00 12.33 22.32; H172 18.14 9.05 21.99; H173 17.05 6.19 20.24; H174 16.90 6.04 21.97; H175 18.31 6.87 21.31; O176 16.44 13.07 19.22; C177 16.26 13.82 20.24; C178 17.40 14.71 20.59; C179 15.07 13.83 20.98; C180 14.02 12.96 20.74; C181 12.75 13.03 21.52; O182 14.06 12.03 19.85; H183 18.33 14.14 20.55; H184 17.27 15.17 21.57; H185 17.47 15.50 19.85; H186 14.97 14.55 21.77; H187 12.81 13.75 22.33; H188 12.50 12.04 21.92; H189 11.95 13.30 20.83"}, "notes_on_the_results": {"doubts": ["The highest saddle lies 0.9 eV above the top of the potential's best path. Either the potential is that far off here, or DFT has lost a lower route.", "Off the path, the search met a minimum at -2.00 eV in r²SCAN+rVV10, in which bonds have already changed (Sn161–O176 parted). So there may be an easier way, and no value counts from it."]}, "run_times": ["search for a molecule's low forms with the learned potential OrbMol-v2, 2 runs (16 to 29 atoms): 108 to 932 s each on 8 vCPUs (AMD EPYC).", "search for the step's paths with the learned potential PET-MAD and D3(BJ) (189 atoms): 13,876 s on 16 vCPUs (AMD EPYC).", "r²SCAN+rVV10 relaxation, with the learned potential PET-MAD choosing the steps, 13 runs (160 to 189 atoms): 53 to 944 s each on 16 vCPUs (AMD EPYC, AMD EPYC 9755, Intel Xeon).", "r²SCAN+rVV10 single point, with a search for lower electronic states, 16 runs (160 to 189 atoms): 111 to 719 s each on 16 vCPUs (AMD EPYC, AMD EPYC 9755, Intel Xeon, Intel Xeon 6975P-C).", "r²SCAN+rVV10 relaxation of a molecule in the DFT code, with the learned potential PET-MAD choosing the steps, 2 runs (29 atoms): 73 to 370 s each on 16 vCPUs (AMD EPYC).", "r²SCAN+rVV10 single point of a molecule in the DFT code, with a search for lower electronic states, 2 runs (29 atoms): 47 s each on 16 vCPUs (AMD EPYC).", "r²SCAN+rVV10 search for saddles and their ends in the DFT code, with the learned potential PET-MAD choosing the steps (189 atoms): 1,592 s on 16 vCPUs (AMD EPYC).", "r²SCAN+rVV10 relaxation of a molecule in the DFT code, with the learned potential PET-MAD choosing the steps, 2 runs (16 atoms): 56 to 78 s each on 8 vCPUs (AMD EPYC, Intel Xeon).", "r²SCAN+rVV10 single point of a molecule in the DFT code, with a search for lower electronic states, 3 runs (16 atoms): 53 to 70 s each on 8 vCPUs (AMD EPYC).", "rev-vdW-DF2 single point of a molecule in the DFT code, with a search for lower electronic states, 2 runs (29 atoms): 32 to 41 s each on 16 vCPUs (AMD EPYC).", "RPBE single point of a molecule in the DFT code, with a search for lower electronic states, 2 runs (29 atoms): 17 to 22 s each on 16 vCPUs (AMD EPYC, Intel Xeon).", "HSE06-D3(BJ) single point of a molecule in the DFT code, with a search for lower electronic states, 4 runs (16 to 29 atoms): 10 to 19 s each on one H200.", "ωB97M-V single point of a molecule in the DFT code, with a search for lower electronic states, 2 runs (16 to 29 atoms): 19 to 26 s each on one H100.", "rev-vdW-DF2 single point of a molecule in the DFT code, with a search for lower electronic states, 2 runs (16 atoms): 34 to 44 s each on 8 vCPUs (AMD EPYC).", "RPBE single point of a molecule in the DFT code, with a search for lower electronic states, 2 runs (16 atoms): 20 to 27 s each on 8 vCPUs (AMD EPYC).", "rev-vdW-DF2 single point, with a search for lower electronic states, 4 runs (160 to 189 atoms): 52 to 157 s each on 16 vCPUs (AMD EPYC, Intel Xeon 6975P-C).", "RPBE single point, with a search for lower electronic states, 4 runs (160 to 189 atoms): 42 to 163 s each on 16 vCPUs (AMD EPYC, AMD EPYC 9755, Intel Xeon).", "HSE06-D3(BJ) single point, with a search for lower electronic states, 2 runs (160 to 173 atoms): 23 to 28 s each on one H200.", "ωB97M-V single point, with a search for lower electronic states, 2 runs (160 to 173 atoms): 59 to 75 s each on one H200.", "rev-vdW-DF2 single points on 4 structures in the DFT code, with a search for lower electronic states (189 atoms): 394 s on 16 vCPUs (AMD EPYC).", "RPBE single points on 4 structures in the DFT code, with a search for lower electronic states (189 atoms): 278 s on 16 vCPUs (AMD EPYC).", "HSE06-D3(BJ) single points on 4 structures in the DFT code, with a search for lower electronic states (189 atoms): 90 s on one H200.", "ωB97M-V single points on 4 structures in the DFT code, with a search for lower electronic states (189 atoms): 252 s on one H200.", "r²SCAN+rVV10 force constants by finite differences in the DFT code, 8 runs (29 to 189 atoms): 400 to 5,335 s each on 16 vCPUs (AMD EPYC, Intel Xeon, Intel Xeon 6975P-C).", "r²SCAN+rVV10 force constants by finite differences in the DFT code (16 atoms): 155 s on 8 vCPUs (AMD EPYC).", "HSE06-D3(BJ) single point, with a search for lower electronic states (189 atoms): 1,539 s on 16 vCPUs (Intel Xeon).", "a run of the DFT code that needed more memory (189 atoms): 1,753 s on 16 vCPUs (AMD EPYC).", "ωB97M-V single point, with a search for lower electronic states (189 atoms): 4,777 s on 32 vCPUs (Intel Xeon).", "search for bound states with the learned potential PET-MAD and D3(BJ) (189 atoms): 835 s on 16 vCPUs (AMD EPYC).", "HSE06-D3(BJ) single point, with a search for lower electronic states (189 atoms): 35 s on one H100.", "ωB97M-V single point, with a search for lower electronic states (189 atoms): 75 s on one H100.", "search for low forms with the learned potential PET-MAD and D3(BJ) (173 atoms): 2,423 s on 16 vCPUs (Intel Xeon).", "r²SCAN+rVV10 relaxation of a molecule in the DFT code, with the learned potential OrbMol-v2 choosing the steps, 2 runs (16 to 29 atoms): 28 to 823 s each on 16 vCPUs (AMD EPYC).", "ωB97M-V single point of a molecule in the DFT code, with a search for lower electronic states, 2 runs (16 to 29 atoms): 23 to 29 s each on one H200."]}